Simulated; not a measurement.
{"formula": "KLiFe2I8", "space_group": "C2/m", "property": "Bader charges", "method": {"name": "r²SCAN+U+rVV10 (U = 2.5 eV on Fe), with Bader's analysis of the density", "program": "our DFT code", "known_error": "In our tests on over 100 crystals, our DFT code's and VASP's mean charges of an element differed by 0.01 e in the median, and by about 0.3 e at most, in perchlorates, where our DFT code's match a calculation with all the electrons."}, "notes": ["Sites are numbered by element in the order of the structure's list, and are given only where an element's atoms differ by 0.05 e or more.", "A Bader charge is not an oxidation state: in a salt it's usually smaller, and in an alloy it also counts how the atoms share the space.", "Our own script averages the atoms' charges, and gives any maximum of the density on a bond between two like atoms of a non-metal or metalloid to those atoms.", "The values leave out spin–orbit coupling.", "The remaining notes are on the crystal's structure and ground state.", "In our tests on five chlorides and bromides, the gap in r²SCAN with a U was up to 1.5 eV too narrow.", "With spin–orbit coupling a gap in r²SCAN+U+rVV10 is usually too narrow, so it needn't be nearer the real one than the gap without.", "r²SCAN+U+rVV10 can choose the wrong magnetic order, or give one to a crystal that really has none."], "caution": "The crystal's structure or ground state is in some doubt; see the notes after the results.", "structure": {"cell": {"a": 11.728, "b": 8.293, "c": 9.963, "beta": 96.54}, "sites": [["K", "2a", 0, 0, 0], ["Li", "2c", 0, 0, 0.5], ["Fe", "4i", 0.3876, 0, 0.722], ["I", "4i", 0.2487, 0, 0.5071], ["I", "4i", 0.3, 0, 0.9441], ["I", "8j", 0.0199, 0.2509, 0.7183]], "relaxed_in": "r²SCAN+U+rVV10 (U = 2.5 eV on Fe)", "starting_structure": "a calculated one from the Alexandria database"}, "values": {"mean_charges_e": {"K": 0.86, "Li": 0.91, "Fe": 1.16, "I": -0.51}, "charges_of_unlike_sites_e": {"I1": -0.47, "I2": -0.49, "I3": -0.54}, "mean_basin_volumes_Å3": {"K": 24.3, "Li": 4.2, "Fe": 14.2, "I": 51.1}}, "ground_state": {"method": "r²SCAN+U+rVV10", "program": "our DFT code", "energy_above_hull_meV_per_atom": 81, "magnetic_order": "antiferromagnetic"}, "notes_on_the_results": {"notes": ["The basins leave out 3% of the cell, where the density is under 0.001 electrons per bohr³.", "The remaining notes are on the crystal's structure and ground state.", "The crystal's relaxation began in space group P-3m1 with 12 atoms in the primitive cell, and didn't keep that symmetry.", "The ground state's band edges weren't searched for again with spin–orbit coupling, so its gap with that may be too wide."]}, "run_times": {"this_property": ["Our DFT code, r²SCAN+U+rVV10 single point with Bader charges (24 atoms, 48 k-points, spin-polarised): 1.7 min on 16 vCPUs (Intel Xeon)."]}}